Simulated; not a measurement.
{"formula": "Cu2HgSnSe3S", "space_group": "Cm", "property": "point defect", "of": {"defect": "Hg vacancy"}, "method": {"name": "HSE06 supercell at one k-point, with the atoms held where r²SCAN left them after a search in PBEsol, and corrected for its size", "program": "VASP 6.6.1, with our DFT code for the band gap and the permittivities, and pydefect 0.10.1 for the correction", "known_error": "This sort of defect wasn't checked systematically, but donors' levels deeper than 0.1 eV were 0.3 eV from measured ones on average, and anion vacancies' 0.5 eV; those tests had no host whose gap r²SCAN closes."}, "notes": ["Charges from +2 to −2 were calculated, in a supercell of 48 atoms whose images lie 10.8 Å apart. There, at one mean-value k-point, away from Γ, VASP relaxed 22 defect structures with PBEsol, and then, with r²SCAN, the best at each charge that the defect held. A relaxation stops, often at its first step in the second functional, once it is predicted to gain under 4 meV more in the first or 8 meV in the second, and that gain is counted. One that runs out of steps may have up to 50 meV left. The size correction (after Kumagai and Oba) uses a static permittivity of 16.1 to 18.6 by axis, from our DFT code's perturbation theory with r²SCAN. That functional gives this crystal next to no gap, so the permittivity is a rough one, from a coarse k-mesh that avoids the points of high symmetry.", "Only the nearest neighbours are listed, so longer bonds may be left out.", "The remaining notes are on the crystal's structure and ground state.", "r²SCAN puts Cu's and Ag's filled d levels too high, so such a compound's gap is typically 0.6 to 1.1 eV too narrow, and can close."], "caution": "Some of these results are doubtful; see the notes after them.", "structure": {"cell": {"a": 8.185, "b": 8.199, "c": 6.979, "beta": 125.59}, "sites": [["Cu", "4b", 0, 0.2354, 0], ["Hg", "2a", 0.4898, 0, 0.4815], ["Sn", "2a", 0.9987, 0, 0.4839], ["Se", "2a", 0.611, 0, 0.1987], ["Se", "4b", 0.1371, 0.2431, 0.7715], ["S", "2a", 0.0982, 0, 0.2107]], "relaxed_in": "r²SCAN", "starting_structure": "a calculated one from the Open Quantum Materials Database"}, "values": {"host_band_gap_eV": 0.41}, "ground_state": {"method": "r²SCAN", "program": "our DFT code", "energy_above_hull_meV_per_atom": 11, "magnetic_order": "none"}, "notes_on_the_results": {"notes": ["VASP then ran HSE06 on three of the defect's structures and on the perfect cell, with the atoms held. Those are the states that were stable in r²SCAN or might become so, and the hybrid hasn't tested any other charge. The valence-band top is the perfect cell's highest level, moved by r²SCAN's step from its k-point to the true top, and the gap of 0.4 eV is HSE06's by our DFT code. Spin–orbit coupling is left out, and may narrow that gap by up to a few tenths of an eV.", "A carrier is widely spread in the hybrid. In so small a cell its exchange with itself and the size correction then make its level too deep, so that isn't settled. In our tests such acceptors came out 0.15 to 0.35 eV deeper than measured.", "As the Fermi level rises through the gap, the defect's charge goes from 0 to −1, then −2. (0/−1) isn't settled, and came out 0.01 eV above the valence-band top and 0.39 eV below the conduction-band bottom. (−1/−2) isn't settled, and came out 0.30 eV above the valence-band top and 0.11 eV below the conduction-band bottom. No positive state was found to be stable in the gap.", "Counting from the valence-band top, the study from r²SCAN's energies, in the same gap, has (0/−1) not settled; (−1/−2) not settled. Not all of that study's levels are settled.", "At a charge of −2, its nearest S (at first 2.61 Å away) moves about 0.15 Å inwards, and its 3 nearest Se (at first 2.67 Å away) move about 0.25 Å inwards. At a charge of −1, with one unpaired electron, its nearest S (at first 2.61 Å away) moves about 0.1 Å inwards, and its 3 nearest Se (at first 2.67 Å away) move about 0.2 Å inwards. At a charge of 0, one Se atom nearby moves 1.0 Å towards the site, and then has 1 Cu at 2.42 Å, 1 Se at 2.47 Å and 1 Sn at 2.67 Å, while one other Se atom moves 1.0 Å towards the site.", "At a charge of −1 a carrier has a wide orbital, which in so small a cell gains up to 0.11 eV too much by exchange with itself, so it may be bound that much less.", "At a charge of 0 or above, the vacancy's holes can bond the anions around it in many ways. So further starting structures brought those anions together, or moved one towards the empty site. The most promising new structures, if any, were also relaxed in r²SCAN, and count where it finds them clearly lower. A still lower one isn't ruled out. That near the conduction-band bottom, and at so high a charge, (−1/−2) may not lie in the gap at all, given the error of the correction for the cell's size.", "In r²SCAN the crystal's bands meet or nearly do, so its step to the valence-band top is rough."]}, "run_times": {"this_property": ["Our DFT code, r²SCAN single point (8 atoms, 60 k-points): 9 s on 4 vCPUs (Intel Xeon 6975P-C).", "Our DFT code, HSE06 single point with band energies, 2 runs (8 atoms, 75 k-points): 86 s (bands at 5 k-points) and 2.2 min (bands at 3 k-points) on 16 vCPUs (AMD EPYC).", "Our DFT code, HSE06 single point (8 atoms, 75 k-points): 80 s on 16 vCPUs (AMD EPYC).", "Our DFT code, r²SCAN single point with band energies (8 atoms, 100 k-points, bands at 4 k-points): 17 s on 4 vCPUs (Intel Xeon 6975P-C).", "Our DFT code, r²SCAN DFPT permittivity and Born charges with their ground state (8 atoms, 45 k-points): 6.6 min on 4 vCPUs (AMD EPYC 9R45).", "Our DFT code, r²SCAN DFPT Γ-point phonons with their ground state (8 atoms, 45 k-points): 35 min on 4 vCPUs (AMD EPYC 9R45).", "pydefect, finite-size charge corrections, 16 runs: 2 to 3 s each on 4 vCPUs, summing to 38 s.", "Its runs, timed or not, include those on the perfect crystal, and the semilocal search for the defect's structures."]}}